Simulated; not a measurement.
{"formula": "ZrCuZn5", "space_group": "P4/mmm", "property": "plasma frequency and Fermi velocity", "method": {"name": "r²SCAN", "program": "The DFT code and BoltzTraP2 26.3.1", "known_error": "In our tests on 28 metals, its plasma frequencies missed the measured ones by 13% in the median and were mostly too high, most of all in the magnets Fe and FeSn, at 1.7 and 2.6 times the measured."}, "notes": ["BoltzTraP2 interpolated the bands from 432 irreducible k-points. The sums over the Fermi surface are at 300 K, without spin–orbit coupling. The plasma frequency is Drude's, unscreened. All electrons are taken to have one mean free path λ, which isn't calculated. Correlations that make electrons heavier are left out."], "structure": {"cell": {"a": 4.132, "c": 6.466}, "sites": [["Zr", "1a", 0, 0, 0], ["Cu", "1b", 0, 0, 0.5], ["Zn", "1c", 0.5, 0.5, 0], ["Zn", "4i", 0, 0.5, 0.2956]], "relaxed_in": "r²SCAN", "starting_structure": "a calculated one from the Alexandria database"}, "values": {"plasma_frequency_eV": 5.13, "rms_fermi_velocity_1e5_m_per_s": 6.18, "resistivity_times_mean_free_path_1e-16_ohm_m2": 12.5, "lowest_plasma_frequency_eV": 4.96, "highest_plasma_frequency_eV": 5.21, "resistivity_times_mean_free_path_along_best_axis_1e-16_ohm_m2": 12.3, "resistivity_times_mean_free_path_along_worst_axis_1e-16_ohm_m2": 12.9}, "ground_state": {"method": "r²SCAN", "program": "dft", "energy_above_hull_meV_per_atom": 40, "magnetic_order": "none"}, "notes_on_the_results": {"notes": ["The plasma frequency is 5.21 eV in the ab plane and 4.96 along c, with a root mean square of 5.13. On their own k-mesh, these sums have 0.42 states per eV and atom at the Fermi level.", "The resistivity times λ is 12.3 × 10⁻¹⁶ Ω m² in the ab plane and 12.9 along c, with a harmonic mean of 12.5."]}, "run_times": {"this_property": ["r²SCAN single point with band energies, 2 runs (7 atoms, 384 k-points): 16 s (bands at 75 k-points) and 17 s (bands at 168 k-points) on 4 vCPUs (AMD EPYC).", "r²SCAN single point with band energies, 3 runs (7 atoms, 384 k-points): from 8 s (bands at 320 k-points) to 9 s (bands at 432 k-points) on 16 vCPUs (AMD EPYC), summing to 26 s.", "BoltzTraP2, band interpolation and Boltzmann transport, 3 runs (7 atoms, 6 bands): from 7 s (75 irreducible k-points) to 9 s (432 irreducible k-points) on 4 vCPUs (AMD EPYC), summing to 23 s.", "Together these used 11 vCPU-minutes."]}}